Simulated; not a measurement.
{"formula": "Ni2NbSn", "space_group": "Fm-3m", "property": "sound speeds, the Debye temperature, and rough estimates of the thermal conductivity", "method": {"name": "Christoffel's equation for sound, starting from the crystal as relaxed in r²SCAN+rVV10", "program": "dft", "run_in": "r²SCAN+rVV10", "by_quantity": ["Debye temperature, longitudinal speed of sound, transverse speed of sound: r²SCAN+rVV10, from the elastic constants"], "in_general": "The elastic constants, from strained cells in the ground state's own method, give the speeds and the Debye temperature. Cahill's model gives the conductivity of a glass, and Slack's formula a rough one for the crystal, with no scattering calculated and the anharmonicity guessed from Poisson's ratio. In our test on 51 measured crystals, with r²SCAN's elastic constants, Slack's was typically off by a factor of 2.6, either way. The ground state's own program gives the stresses. Our own scripts fit the elastic constants to them, and apply the published formulas."}, "values": {"longitudinal_sound_speed_of_a_polycrystal_in_km/s": 5.24, "shear_sound_speed_of_a_polycrystal_in_km/s": 2.27, "Debye_mean_of_the_sound_speeds_in_km/s": 2.49, "highest_sound_speed_in_any_direction_in_km/s": 5.73, "lowest_sound_speed_in_any_direction_in_km/s": 1.45, "acoustic_impedance_of_a_polycrystal_in_MRayl": 49.7, "Debye_temperature_from_the_elastic_constants_in_K": 305, "least_lattice_thermal_conductivity_at_300_K_by_Cahill's_model_in_W/(m_K)": 0.82, "lattice_thermal_conductivity_at_300_K_by_Slack's_formula_in_W/(m_K)": null}, "structure": {"cell": {"a": 6.13}, "sites": [["Ni", "8c", 0.25, 0.25, 0.25], ["Nb", "4a", 0, 0, 0], ["Sn", "4b", 0.5, 0.5, 0.5]], "relaxed_in": "r²SCAN+rVV10", "starting_structure": "a measured one from the Crystallography Open Database"}, "notes_on_the_results": {"notes": ["Sound, from the elastic constants by the DFT code's r²SCAN+rVV10: in a polycrystal 5.24 km/s lengthwise and 2.27 in shear, from a bulk modulus of 195 GPa, a shear modulus of 48.8 GPa and a density of 9.49 g/cm³. Its acoustic impedance is 49.7 MRayl.", "The three waves' speeds in km/s are 4.84, 3.03 and 3.03 along a. Over all directions they range from 1.45 to 5.73.", "Debye temperature: 305 K, from a mean speed of 2.49 km/s, which is over the single crystal's directions and weights the slowest waves most.", "Cahill's model gives 0.82 W/(m K) at 300 K for the conductivity that its lattice would have as a glass, which is roughly the least that it could have.", "In r²SCAN+rVV10 it is a metal, whose electrons carry and scatter heat, so Slack's estimate is left out."]}, "run_times": {"this_calculation": ["r²SCAN+rVV10 relaxation in a fixed cell for the elastic constants, 2 runs (4 atoms, 17×17×17 k-mesh): 26 s (1 step) and 47 s (3 steps) on 16 vCPUs."]}}